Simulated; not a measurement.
{"formula": "Sr4Ti5Si4O22", "space_group": "C2/m", "property": "refractive index and optical absorption", "method": {"name": "r²SCAN by independent particles, moved to HSE06's gap, without excitons, local fields, phonons or spin–orbit coupling", "program": "dft", "known_error": "In our tests on 54 crystals with direct gaps over 1.2 eV, it missed the refractive index measured below the gap by 3% on average, while Abbe numbers were about a quarter too high, and absorption near the edge was often only half the measured."}, "notes": ["The onsets share the error of HSE06's gap. In our tests on 25 oxides of early transition metals to which it gave 2 to 4 eV, HSE06 missed the measured gap, mostly an edge of absorption, by 0.4 eV on average, and was usually too wide.", "Coordinates of k are in the reciprocal axes of the conventional cell.", "The remaining notes are on the crystal's structure and ground state.", "The gap in r²SCAN is typically 20 to 30% too narrow, by our tests."], "values": {"refractive_index_at_long_wavelengths": 1.94, "electronic_permittivity": 3.78, "refractive_index_at_589_nm": 1.99, "refractive_index_at_589_nm_by_polarisation": {"at 46° from a": 1.94, "at 22° from c": 1.98, "along b": 2.06}, "birefringence_at_long_wavelengths": 0.101, "birefringence_at_589_nm": 0.115, "abbe_number": 27, "onset_of_direct_absorption_at_1_per_μm_eV": 4.23, "onset_above_band_gap_eV": 0.64, "onset_of_direct_absorption_at_10_per_μm_eV": 4.64, "direct_absorption_at_589_nm_per_μm": 0, "efficiency_of_an_ideal_solar_cell_0.5_μm_thick_by_direct_absorption_percent": 0.1}, "structure": {"cell": {"a": 13.962, "b": 5.631, "c": 11.887, "beta": 114.35}, "sites": [["Sr", "4i", 0.265, 0, 0.233], ["Sr", "4i", 0.4538, 0, 0.7604], ["Ti", "2a", 0, 0, 0], ["Ti", "4h", 0, 0.2574, 0.5], ["Ti", "4i", 0.2265, 0, 0.4995], ["Si", "4i", 0.0943, 0, 0.7701], ["Si", "4i", 0.3427, 0, 0.9534], ["O", "4i", 0.0302, 0, 0.8563], ["O", "4i", 0.0951, 0, 0.5004], ["O", "4i", 0.2215, 0, 0.8449], ["O", "4i", 0.3534, 0, 0.0905], ["O", "4i", 0.4075, 0, 0.5006], ["O", "8j", 0.0635, 0.2348, 0.6819], ["O", "8j", 0.1055, 0.2604, 0.0814], ["O", "8j", 0.2083, 0.2499, 0.3819]], "relaxed_in": "r²SCAN", "starting_structure": "a measured one from the Crystallography Open Database"}, "ground_state": {"method": "r²SCAN", "program": "dft", "energy_above_hull_meV_per_atom": 0, "magnetic_order": "none"}, "notes_on_the_results": {"notes": ["Every transition is moved up by 1.17 eV, which makes the least direct gap 3.58 eV, as in HSE06. That is also its band gap.", "The transition across r²SCAN's least direct gap, at the zone-boundary point k = (0, 0, 0.5), is forbidden or nearly so: its Kane energy 2|p|²/m is under 0.01 eV. The first transition at that point whose mean Kane energy is 1 eV or more lies 1.61 eV higher.", "Direct absorption that is under 1 per μm, but can still matter in a thick piece, begins at the least direct gap of 3.58 eV.", "Some polarisation reaches 1 per μm at 3.90 eV, and at 4.47 eV all of them do, a spread of 0.57 eV. The first polarisation lies along b and the last at 37° from c, 90° apart. In between, the strongest absorption falls back to 1.4 per μm, at 4.37 eV.", "Up to 11 eV, the mean ε₂, smoothed, has peaks of 3.3 at 5.3 eV, 3.9 at 6.4 eV and 4.0 at 9.2 eV."]}, "run_times": {"this_property": ["HSE06 single point with band energies (35 atoms, 24 k-points, bands at 2 k-points): 58 s on 16 vCPUs (AMD EPYC).", "r²SCAN single point with independent-particle optics, 2 runs (35 atoms, 50 k-points): 17 s (1 k-point for the optics, 93 empty bands) and 6.1 min (141 empty bands) on 16 vCPUs (AMD EPYC).", "Together these used 2.0 vCPU-hours."]}}